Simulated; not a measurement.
{"formula": "K3ErY2Se6", "space_group": "C2/m", "property": "effective masses", "method": {"name": "r²SCAN+rVV10 without spin–orbit coupling or phonons, as the bare bands' conductivity masses, averaged over each edge's carriers at 300 K", "program": "Our DFT code and BoltzTraP2 26.3.1", "known_error": "We have no test with 4f electrons in the core, and in our tests against HSE06 with spin–orbit coupling, r²SCAN's mean masses were 8% off for the electrons of 12 semiconductors and 13% off for the holes of nine, which were mostly too light."}, "notes": ["A carrier's mass is the harmonic mean over directions.", "The distance to the next band is the least at one k-point, among the states within 0.1 eV of the edge.", "Real 4f levels, which are left out, can lie within the gap, and then take the place of a band edge.", "Spin–orbit coupling splits a degenerate valence top, and can make the holes' density-of-states mass lighter.", "Coordinates of k are in the reciprocal axes of the conventional cell.", "The remaining notes are on the crystal's structure and ground state.", "Er is calculated as trivalent, with its 4f electrons held in the core, so their moment and levels are left out. Its PAW file is pslibrary's, regenerated with an added f projector that was set by agreement with VASP.", "The gap in r²SCAN+rVV10 is usually too narrow, but the 4f levels that are left out, above all Pr's and Tb's, can really lie inside a wide gap, and make the real one narrower still."], "values": {"electron_mass_mₑ": 0.53, "electron_masses_by_direction_mₑ": {"along a": 0.47, "along b": 0.47, "normal to the ab plane": 0.73}, "electron_density_of_states_mass_mₑ": 1.4, "effective_density_of_conduction_states_at_300_K_per_cm3": 4.1e+19, "conduction_bottom_at": "zone-boundary point k = (0.5, 0.5, −0.5)", "distance_to_the_next_conduction_band_eV": 0.37, "hole_mass_mₑ": 0.7, "hole_masses_by_direction_mₑ": {"along a": 0.51, "along b": 0.51, "normal to the ab plane": 3.0}, "hole_density_of_states_mass_mₑ": 1.4, "effective_density_of_valence_states_at_300_K_per_cm3": 4e+19, "valence_top_at": "Γ", "distance_to_the_next_valence_band_eV": 0.0}, "structure": {"cell": {"a": 7.208, "b": 12.486, "c": 7.925, "beta": 107.65}, "sites": [["K", "2a", 0, 0, 0], ["K", "4g", 0, 0.3328, 0], ["Er", "2d", 0, 0.5, 0.5], ["Y", "4h", 0, 0.1666, 0.5], ["Se", "4i", 0.2386, 0, 0.7075], ["Se", "8j", 0.2343, 0.3347, 0.7072]], "relaxed_in": "r²SCAN+rVV10", "starting_structure": "a calculated one from the Alexandria database"}, "ground_state": {"method": "r²SCAN+rVV10", "program": "our DFT code", "energy_above_hull_meV_per_atom": 0, "magnetic_order_without_4f_moments": "none"}, "notes_on_the_results": {"notes": ["Two bands meet at the valence top, to within 5 meV."]}, "run_times": {"this_property": ["Our DFT code, r²SCAN+rVV10 single point with band energies, 6 runs (12 atoms, 30 k-points): from 8 s (bands at 53 k-points) to 37 s (bands at 320 k-points) on 16 vCPUs, summing to 2.4 min.", "BoltzTraP2, band interpolation and Boltzmann transport (12 atoms, 6 bands, 774 irreducible k-points): 24 s on 4 vCPUs (AMD EPYC).", "Together these used 40 vCPU-minutes."]}}